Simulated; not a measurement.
{"formula": "MgPaPuO6", "space_group": "P-31c", "property": "band gap", "method": {"name": "HSE06, without phonons or spin–orbit coupling", "program": "dft", "known_error": "We have no test on such magnets, and in our tests on four magnetic dioxides of actinides HSE06 missed the measured gap by 0.3 eV on average."}, "notes": ["The least direct gap is taken within one spin.", "Spin–orbit coupling, which is left out, splits a partly filled f shell, and may change this gap markedly.", "The remaining notes are on the crystal's structure and ground state.", "Few compounds of Pa have been made, so a missing competing phase is likelier than usual.", "A partly filled 5f shell has several states in r²SCAN, and a calculation can end in one that is up to 0.1 eV per atom above the lowest, with another gap and another ranking of the magnetic orders.", "r²SCAN puts the filled 5f levels of plutonium too high and the empty ones too low, so the real gap may be much wider than r²SCAN's, as it was by 1.5 to 2 eV in our tests of three dioxides.", "r²SCAN can choose the wrong magnetic order, or give one to a crystal that really has none."], "caution": "The crystal's structure or ground state is in some doubt; see the notes after the results.", "structure": {"cell": {"a": 5.372, "c": 9.643}, "sites": [["Mg", "2c", "1/3", "2/3", 0.25], ["Pa", "2b", 0, 0, 0], ["Pu", "2d", "2/3", "1/3", 0.25], ["O", "12i", 0.004, 0.3365, 0.1316]], "relaxed_in": "r²SCAN", "starting_structure": "a calculated one from the Alexandria database"}, "values": {"band_gap_eV": 2.66, "gap_type": "indirect", "valence_top_at": "Γ", "conduction_bottom_at": "M", "least_direct_gap_eV": 2.77, "least_direct_gap_at": "Γ", "band_gap_with_spin_orbit_eV": null}, "ground_state": {"method": "r²SCAN", "program": "dft", "energy_above_hull_meV_per_atom": 80, "band_gap_eV": 1.26, "band_gap_with_spin_orbit_eV": 1.16, "magnetic_order": "ferromagnetic"}, "notes_on_the_results": {"notes": ["Both edges belong to the majority spin.", "HSE06 with spin–orbit coupling isn't set up here for magnets. The change that the coupling makes in r²SCAN would leave a gap of 2.56 eV, but what it does to this partly filled shell there needn't hold in HSE06.", "The remaining notes are on the crystal's structure and ground state.", "The ground state's moments on plutonium are the spins alone, without the orbital moments that spin–orbit coupling brings. The real moments on plutonium, and their order, may be quite different, or they may vanish."]}, "run_times": {"this_property": ["HSE06 single point with band energies (18 atoms, 32 k-points, bands at 7 k-points, spin-polarised): 11 min on 16 vCPUs (Intel Xeon).", "PBEsol+U single point, 3 runs (18 atoms, 12 k-points, spin-polarised): 21 to 69 s each on 4 vCPUs (Intel Xeon), summing to 2.0 min.", "PBEsol+U search for the lowest filling of the orbitals (18 atoms, 12 k-points, spin-polarised, light settings): 3.5 min on 4 vCPUs (Intel Xeon).", "HSE06 single point with band energies, with its SCF unconverged, 2 runs (18 atoms, 32 k-points, bands at 7 k-points, spin-polarised): 3.3 to 5.4 min each on 16 vCPUs (Intel Xeon).", "Together these used 5.6 vCPU-hours."]}}